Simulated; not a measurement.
{"formula": "Cs2Rb3TlF6", "space_group": "C2/m", "property": "electric field gradients and quadrupole couplings", "method": {"name": "r²SCAN", "program": "dft", "known_error": "In our tests on 74 crystals, 83 quadrupole couplings of various elements lay typically 10% from the measured ones, and within 25% four times in five, though small ones can be far off."}, "notes": ["The gradients are for atoms at rest. Vzz is the tensor's principal value of largest size. A coupling is the size of eQVzz/h, for the isotope's tabulated quadrupole moment Q (Stone, IAEA, INDC(NDS)-0833, 2021). A site's number counts its element's sites in the structure's order.", "Spin–orbit coupling is left out, which can move the gradients at and beside Tl. In our tests it moved some heavy elements' by next to nothing, and Bi's in Bi₂Se₃ by over half.", "We haven't compared a gradient at Tl with measurement, so the known error doesn't cover it.", "The remaining notes are on the crystal's structure and ground state.", "Without spin–orbit coupling, the gap in r²SCAN of a halide of Tl or Pb is typically about 10% too narrow.", "With spin–orbit coupling a gap in r²SCAN is usually too narrow, so it needn't be nearer the real one than the gap without."], "caution": "Some of these results are doubtful; see the notes after them.", "values": {"sites": {"Cs": {"Vzz_1e21_V_per_m2": 2.26, "asymmetry": 0.9, "isotope": "133Cs", "quadrupole_coupling_size_MHz": 0.187, "highest_NQR_line_MHz": 0.037}, "Rb1": {"Vzz_1e21_V_per_m2": -3.23, "asymmetry": 0.21, "Vzz_axis": "at 21° to its shortest bond (to F)", "isotope": "87Rb", "quadrupole_coupling_size_MHz": 10.4, "highest_NQR_line_MHz": 5.25}, "Rb2": {"Vzz_1e21_V_per_m2": -1.91, "asymmetry": 0.59, "Vzz_axis": "along b", "isotope": "87Rb", "quadrupole_coupling_size_MHz": 6.16, "highest_NQR_line_MHz": 3.25}, "Tl": {"Vzz_1e21_V_per_m2": 2.43, "asymmetry": 0.9}, "F1": {"Vzz_1e21_V_per_m2": -0.105, "asymmetry": 0.03}, "F2": {"Vzz_1e21_V_per_m2": 1.86, "asymmetry": 0.03}, "F3": {"Vzz_1e21_V_per_m2": -1.78, "asymmetry": 0.02}}}, "structure": {"cell": {"a": 17.725, "b": 4.062, "c": 8.153, "beta": 103.26}, "sites": [["Cs", "4i", 0.3342, 0, 0.1699], ["Rb", "2a", 0, 0, 0], ["Rb", "4i", 0.3347, 0, 0.6644], ["Tl", "2c", 0, 0, 0.5], ["F", "4i", 0.1614, 0, 0.0941], ["F", "4i", 0.1638, 0, 0.5693], ["F", "4i", 0.4964, 0, 0.7448]], "relaxed_in": "r²SCAN", "starting_structure": "a calculated one from the Alexandria database"}, "ground_state": {"method": "r²SCAN", "program": "dft", "energy_above_hull_meV_per_atom": 20, "magnetic_order": "none"}, "notes_on_the_results": {"notes": ["Where the asymmetry is near 1, Vzz's sign and axis say little."]}, "run_times": {"this_property": ["r²SCAN single point with electric field gradients (12 atoms, 162 k-points): 13 s on 4 vCPUs (AMD EPYC)."]}}